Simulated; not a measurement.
{"formula": "TiNiRhPd", "space_group": "Pmmm", "property": "relaxed structure and formation energy", "method": {"name": "r²SCAN", "program": "dft", "known_error": "On magnetic metals in our tests, it missed measured formation enthalpies by 0.08 eV per atom and volumes by 2% on average. Its competing phases and elements may have used any of our builds. Put on one zero, their energies agreed within 0.13 meV per atom in nine of ten, but about one magnetic run in fifty ended in another state."}, "notes": ["A learned potential took the relaxation's first steps, and DFT finished it. No distortion of lower symmetry was looked for, except any that an order of spins or orbitals brings, so the crystal may be unstable against one.", "The hull is built from a list of measured and predicted phases of these elements, in the same method. Most of those were relaxed by a learned potential and then loosely by DFT, which in a few left the potential's cell as it was.", "In our tests the cohesive energies of 22 transition metals missed by 0.4 eV per atom on average, and a compound carries its elements' errors in proportion.", "The states at the Fermi level are averaged over about 0.1 eV.", "Our list of phases has no other structure of this formula, so none was compared.", "r²SCAN can give a metal moments that are too large, or that the real one lacks, and can choose the wrong order."], "values": {"formation_energy_eV_per_atom": -0.584, "energy_above_hull_meV_per_atom": 26, "cohesive_energy_eV_per_atom": 5.3, "band_gap_eV": 0.0, "states_at_fermi_level_per_eV_per_atom": 0.48, "unenhanced_sommerfeld_coefficient_mJ_per_K2_per_mol_of_atoms": 1.13, "density_g_per_cm3": 9.76, "volume_Å3_per_atom": 13.43, "magnetic_order": "ferromagnetic", "kind_of_order_is_decided_in_this_method": true, "net_moment_μB_per_formula_unit": 0.65, "dimensions_of_bonding": 3, "is_polar": false, "nearest_neighbours_Å": {"Ni–Pd": 2.62, "Ti–Rh": 2.62}, "neighbours": {"Ti": "4 Rh at 2.62 Å, 4 Pd at 2.68 Å and 4 Ni at 2.71 Å [cuboctahedron]", "Ni": "4 Pd at 2.62 Å, 4 Rh at 2.68 Å and 4 Ti at 2.71 Å [cuboctahedron]", "Rh": "4 Ti at 2.62 Å, 4 Ni at 2.68 Å and 4 Pd at 2.71 Å [cuboctahedron]", "Pd": "4 Ni at 2.62 Å, 4 Ti at 2.68 Å and 4 Rh at 2.71 Å [cuboctahedron]"}, "shortest_distances_of_other_pairs_Å": {"Ti–Ti": 3.65, "Ni–Ni": 3.65, "Rh–Rh": 3.65, "Pd–Pd": 3.65}, "lowest_mixture_of_other_formulas": [{"formula": "TiNi2Rh", "space_group": "P4/mmm", "share_of_atoms": 0.5, "formation_energy_eV_per_atom": -0.556, "structure_is_from": "Alexandria"}, {"formula": "TiPd3", "space_group": "P6_3/mmc", "share_of_atoms": 0.333, "formation_energy_eV_per_atom": -0.658, "structure_is_from": "the Materials Project"}, {"formula": "TiRh3", "space_group": "Pm-3m", "share_of_atoms": 0.167, "formation_energy_eV_per_atom": -0.671, "structure_is_from": "the Materials Project"}], "energy_above_that_mixture_meV_per_atom": 26}, "structure": {"cell": {"a": 3.649, "b": 3.75, "c": 3.927}, "sites": [["Ti", "1a", 0, 0, 0], ["Ni", "1g", 0, 0.5, 0.5], ["Rh", "1f", 0.5, 0.5, 0], ["Pd", "1d", 0.5, 0, 0.5]], "relaxed_in": "r²SCAN", "before_relaxation": {"source": "a calculated one from the Alexandria database", "space_group": "Pmmm", "cell": {"a": 3.684, "b": 3.806, "c": 3.945}, "sites": [["Ti", "1a", 0, 0, 0], ["Ni", "1g", 0, 0.5, 0.5], ["Rh", "1f", 0.5, 0.5, 0], ["Pd", "1d", 0.5, 0, 0.5]]}}, "notes_on_the_results": {"notes": ["The formation energy is relative to ω-Ti (lower in r²SCAN than its usual form), ferromagnetic fcc Ni, fcc Rh and fcc Pd (ferromagnetic in r²SCAN, unlike the real metal; the moments lower that metal by about 10 meV per Pd atom)."]}, "run_times": {"relaxation_and_ground_state": ["The learned potential PET-OMat, first guess at the structure, which DFT may not use (4 atoms): 10 s on 4 vCPUs (AMD EPYC).", "r²SCAN single point, 11 runs: from 7 s (4 atoms, 784 k-points, light settings) to 45 s (8 atoms, 432 k-points, spin-polarised, light settings) on 4 vCPUs (AMD EPYC), summing to 3.1 min.", "r²SCAN single point, 2 runs (8 atoms, spin-polarised): 14 s (432 k-points, light settings) and 28 s (2,025 k-points) on 16 vCPUs (AMD EPYC).", "r²SCAN relaxation, 4 runs (spin-polarised, 5 steps): from 10 s (4 atoms, 686 k-points) to 30 s (4 atoms, 3,744 k-points) on 16 vCPUs (AMD EPYC), summing to 79 s.", "r²SCAN single point, 3 runs (8 atoms, spin-polarised, light settings): from 59 s (432 k-points) to 73 s (448 k-points) on 4 vCPUs (AMD EPYC), summing to 3.3 min.", "r²SCAN single point (8 atoms, 432 k-points, spin-polarised, light settings): 27 s on 16 vCPUs (AMD EPYC).", "r²SCAN single point with band energies (4 atoms, 4,050 k-points, bands at 618 k-points, spin-polarised): 19 s on 16 vCPUs (AMD EPYC).", "Together these used 71 vCPU-minutes."]}}